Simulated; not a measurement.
{"formula": "BiZnInS4", "space_group": "Imma", "property": "lattice thermal conductivity", "of": {"temperature_K": 600}, "method": {"name": "the phonons' Boltzmann equation with three-phonon, four-phonon and isotope scattering, and wave-like tunnelling between branches, on forces from r²SCAN", "program": "The DFT code, phono3py 4.13 and FourPhonon 1.3, with our own scripts for the force constants", "known_error": "In our tests near 300 K, some in PBEsol, crystals that were too anharmonic for this method or had imaginary modes came out at 0.3 to 4 times the measured value."}, "notes": ["The crystal is taken as perfectly ordered, and any mixing of its elements on one kind of site, as in a solid solution, would usually lower the conductivity, and greatly if their masses differ widely.", "Wavevectors q are in the reciprocal axes of the conventional cell.", "The vibrations are calculated without spin–orbit coupling, which can shift them with such heavy atoms."], "caution": "Some of these results are doubtful; see the notes after them.", "values": {"conductivity_W_per_m_K": null}, "structure": {"cell": {"a": 7.667, "b": 7.771, "c": 10.941}, "sites": [["Bi", "4c", 0.25, 0.25, 0.25], ["Zn", "4e", 0, 0.25, 0.6277], ["In", "4a", 0, 0, 0], ["S", "8h", 0, 0.0084, 0.7586], ["S", "8i", 0.2382, 0.25, 0.9949]], "relaxed_in": "r²SCAN", "starting_structure": "a calculated one from the Alexandria database"}, "ground_state": {"method": "r²SCAN", "program": "dft", "energy_above_hull_meV_per_atom": 71, "magnetic_order": "none"}, "notes_on_the_results": {"notes": ["The conductivity isn't settled, since at 600 K the calculated widths of its phonons are on average 9.1% of their frequencies, and we trust this perturbation theory only up to 8%. The fitted force constants give no imaginary phonon.", "The solution itself came to 1.37 W/(m K), as a mean over directions. That and the figures below may be far off, and count as no values. In our tests, crystals that were too anharmonic mostly came out at 0.4 to 0.9 times their measured conductivities, but CuI at 4 times. The force constants were fitted to the forces in 100 randomly displaced supercells, with Born charges found by perturbation theory with r²SCAN.", "By direction, the solution came to 1.48 W/(m K) along a, 1.28 along b and 1.35 along c.", "The heat capacity is 1.75 MJ/(m³ K). In displacements as large as classical thermal motion's, the cubic forces are 29% of the harmonic ones. The strongest bonds set that figure, which says little of a loosely held atom. Over all the modes, most of which carry little heat, the phonons' widths are on average 9.1% of their frequencies. Four-phonon collisions make 17% of the scattering of those that carry the heat.", "Half of the heat is carried by phonons below 27 cm⁻¹, and nine tenths below 84, in a spectrum that reaches 338. Half is carried by free paths of over 36 nm, in modes that hold 0.32% of the heat capacity. Half is carried by phonons that are faster than 2.0 km/s, and half by those that live longer than 16 ps. These medians follow whichever modes still carry the heat, so more scattering can raise them.", "By frequency, in steps of 20 cm⁻¹ from zero, the shares of the heat are 34, 36, 15, 4, 4, 1, 1 and 1%, with 4% above 160. By branch, counted from the lowest at each wavevector, the first 6 carry 25, 36, 13, 3, 3 and 6%, and the other 36 together 14%.", "These are the 8 modes with the largest shares of the heat on this mesh of 630 wavevectors, each with its number of equivalent wavevectors, its frequency, speed and lifetime, and their joint share: branch 2 at q = (1/9, 0, 0), ×2, 12 cm⁻¹, 2.4 km/s, 140 ps, 4.3%; branch 2 at q = (0, 1/7, 0), ×2, 16 cm⁻¹, 2.5 km/s, 78 ps, 3.8%; branch 2 at q = (1/9, 1/7, 0), ×4, 19 cm⁻¹, 2.3 km/s, 57 ps, 3.8%; branch 2 at q = (0, 0, 1/5), ×2, 16 cm⁻¹, 2.5 km/s, 77 ps, 3.7%; branch 2 at q = (1/9, 1/7, 1/5), ×8, 24 cm⁻¹, 2.3 km/s, 31 ps, 3.5%; branch 3 at q = (1/9, 0, 0), ×2, 22 cm⁻¹, 4.3 km/s, 33 ps, 3.4%; branch 1 at q = (1/9, 1/7, 0), ×4, 19 cm⁻¹, 2.4 km/s, 46 ps, 3.2%; branch 1 at q = (0, 0, 1/5), ×2, 14 cm⁻¹, 2.2 km/s, 72 ps, 2.8%. The modes nearest Γ also stand for the longer waves that the mesh misses, so their shares, and those of the lowest frequencies, depend on the mesh. The four-phonon rates are sampled at random, so the lifetime and share of a mode that is scattered mostly that way can be far off.", "It would be 17% higher without four-phonon scattering, the same with one isotope of each element, and the same by relaxation times, which treat every collision as resisting the flow. Tunnelling between modes gives 23% of it, or 0.32 W/(m K), which is left out of the shares of the heat above. Our own correction for the longest sound waves, which phono3py's mesh samples poorly, gives 13% of the conductivity. In grains of 100 nm, whose walls scatter every phonon, it is 1.01 W/(m K), or 74% as much. That includes 0.32 W/(m K) of tunnelling, which was calculated again with the walls' scattering added to the modes' widths. Of the heat in those grains, tunnelling aside, half is carried below 36 cm⁻¹ and nine tenths below 106, and the lowest three branches carry 62%. With tunnelling, the conductivity within such a grain is 1.08 W/(m K) along a, 0.98 along b and 0.98 along c. Tunnelling isn't calculated again for the mean values without four-phonon scattering and with one isotope of each element, but is held at 0.32 W/(m K).", "By the fitted force constants, the lowest optical mode at Γ is 32 cm⁻¹, with 75% of its kinetic energy on Bi and 18% on In; and the lowest mode of the waves that double the cell, at q = (0, 1/2, 1/2), is 29 cm⁻¹, with 86% of its kinetic energy on Bi and 10% on S. Under 40 cm⁻¹ the fit can be off by tens of cm⁻¹, and can hide a weak instability. A mode can be low because its atoms are heavy, so these shares needn't show which atom is held most loosely.", "At 600 K its phonons are strongly damped. Heat then also shifts their frequencies, which is left out, and can change the value by a third or more.", "A separate calculation of its harmonic spectrum, by frozen waves, found no imaginary mode at its own wavevectors.", "The remaining notes are on the crystal's structure and ground state.", "Spin–orbit coupling narrows the gap in r²SCAN little, if at all. In our tests on such compounds of Pb, Bi or Po, that gap was typically 20 to 30% narrower than HSE06's, which may itself be too wide."]}, "run_times": {"this_property": ["Drawing of randomly displaced supercells: 1 s on 4 vCPUs (AMD EPYC).", "r²SCAN single point, 104 runs: from 8 s (42 atoms, 9 k-points) to 64 s (70 atoms, 9 k-points) on 16 vCPUs, summing to 40 min.", "r²SCAN DFPT permittivity and Born charges with their ground state (14 atoms, 48 k-points, 5×5×5 k-mesh for the density and further k-points of its own for the field's response): 77 s on 16 vCPUs (AMD EPYC).", "phono3py and FourPhonon, phonon Boltzmann transport with three-phonon scattering and randomly sampled four-phonon processes, after a fit of force constants to given forces (14 atoms, 630 three-phonon q-points): 4.7 min on 16 vCPUs (Intel Xeon).", "Together these used 12 vCPU-hours."]}}